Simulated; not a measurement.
{"formula": "Y2NbRh3", "space_group": "R-3m", "property": "optical response and colour of a metal", "method": {"name": "r²SCAN", "program": "dft", "known_error": "In our tests on 21 metals, its reflectance near 633 nm missed the measured one by 4 percentage points in the median, but by 19 to 28 in copper, TiN and AuAl₂, and in an earlier test by 38 in VN."}, "notes": ["The spectrum is that of independent particles, without local fields or spin–orbit coupling. The free electrons' damping isn't calculated, but taken as 0.1 eV. The transitions between bands are smeared by 0.1 eV, and their lifetimes, which would smooth peaks and dips, are left out.", "A reflectance is a flat surface's at normal incidence, and the colour is that of its mirror reflection in daylight. They and ε are means over polarisations. The film is free-standing and has that mean ε, and the sunlight is AM1.5G. The sphere is far smaller than the wavelength, and a value for a range is a mean over photon energy.", "The lowest plasmon is taken as the first energy at which ε₁ rises through zero with an ε₂ under 2, or under 5 if that zero is sharp. The strongest peak of energy loss can lie far higher. Over 8 eV ε₁ often grazes zero, so the plasmon can be many eV wide, and another zero could have counted. Its energy hasn't been tested against measurement."], "values": {"unscreened_plasma_energy_of_free_electrons_eV": 4.88, "least_unscreened_plasma_energy_over_polarisations_eV": 4.74, "polarisation_of_plasmon_and_onset": "none, as they are those of the mean ε", "lowest_plasmon_eV": 11.09, "interband_onset_eV": null, "reflectance_percent": {"450 nm": 53, "550 nm": 55, "633 nm": 56, "650 nm": 56}, "permittivity_at_633_nm": {"ε1": 0.63, "ε2": 24}, "interband_ε2": {"0.5 eV": 44, "0.75 eV": 31, "1 eV": 28, "1.25 eV": 27, "1.5 eV": 27, "2 eV": 23, "3 eV": 17, "5 eV": 9.1}, "colour_CIELAB": {"L*": 79, "a*": 0, "b*": 2, "C*": 2}, "sunlight_absorbed_by_an_opaque_piece_percent": 42, "daylight_through_a_10_nm_film_percent": 21, "width_of_hyperbolic_range_eV": 0.0, "absorption_of_a_small_sphere_in_water_um2_per_um3": {"400 to 700 nm": 13, "700 to 1350 nm": 4.9}, "mean_interband_ε2_from_800_to_2500_nm": 30}, "structure": {"cell": {"a": 5.662, "c": 12.102}, "sites": [["Y", "6c", 0, 0, 0.3713], ["Nb", "3a", 0, 0, 0], ["Rh", "9d", 0.5, 0, 0.5]], "relaxed_in": "r²SCAN", "starting_structure": "a guess, made by putting other elements into another crystal's structure, and relaxing or resizing it with learned potentials"}, "ground_state": {"method": "r²SCAN", "program": "dft", "energy_above_hull_meV_per_atom": 0, "magnetic_order": "none"}, "notes_on_the_results": {"notes": ["The free electrons' plasma energy is 4.88 eV (4.7 across c and 5.1 along c). The mean ε₁ first rises through zero at 1.11 eV, but with an ε₂ of 29 that is too damped to count as a plasmon. The lowest zero that is sharp, or has little loss, is the plasmon at 11.09 eV.", "Up to 8 eV, the mean ε₂ of the transitions between bands has a local peak of 44 at 0.5 eV. It is already over 1 at 0.3 eV, the lowest energy that is looked at, so no onset is given. A clear window, in which it stays under 1 just above the plasmon, is looked for only where the plasmon lies under 5 eV.", "At 633 nm, by axis, ε is −0.31 + 24i across c and 2.5 + 22i along c. Depending on the polarisation, it reflects 57% across c and 54% along c, a contrast of 3 points.", "The absorption of a small sphere of it in water has no strong, clear peak between 0.5 and 5 eV, but rises to 60 μm² per μm³ by 5 eV. The sphere's plasmon needs ε₁ near −3.5 and a small ε₂.", "From 1.93 eV to 2.52 eV, ε₁ is negative for one polarisation and positive for another, and that is the widest of several such stretches. But to count as hyperbolic it has to be larger in size than ε₂ in both, and no such range is 0.05 eV wide. Within that stretch it comes nearest at 2.32 eV, where ε is −2.4 + 19i across c and 4.6 + 25i along c."]}, "run_times": {"this_property": ["r²SCAN single point with independent-particle optics (6 atoms, 676 k-points, 338-point k-mesh for the optics, 109 bands, k·p interpolation between the k-points): 53 s on 4 vCPUs (AMD EPYC)."]}}